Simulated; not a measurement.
{"material": "amorphous SiO₂/largely crystalline HfO₂ with an oxide layer of 75% Be and 25% Tb", "family": "dipole layers between amorphous silica and largely crystalline hafnia", "design": {"dopant": "Be", "codopant": "Tb", "share": 25}, "added_cations_1e14_per_cm2": {"Be": 5.44, "Tb": 1.81}, "method": "Learned potentials made this structure. NEP89 quenched the two films, and PET-MAD relaxed them, and then, with every mass set to 25 u, melted the middle of the stack at 5000 K, held it at 3200 K for 4.5 ps, cooled it to 1400 K in 9 ps and then to 100 K, and relaxed it. r²SCAN in our DFT code at 500 eV (PAW, Γ point, dipole correction) then relaxed it for up to 12 steps, towards 0.12 eV/Å. Atoms tagged 0 stayed where the potentials put them, and those tagged 2 moved as one body. The undoped stacks' and crystalline oxides' values were calculated beforehand in our DFT code, with the same PAW files. A threshold shift is the vacuum step of a blank, which is the same stack with a layer of HfO₂, less this stack's. The learned potential is poor for open 4f shells, so it melted Y in place of Tb, and only the DFT relaxation tells the two apart. There Tb is trivalent, with its 4f electrons held in the core, so their levels are left out of the gap.", "check_against_measurements": "This method missed its check: for six elements, differences between mean shifts were 0.32 V off, where 0.25 was allowed and predicting no change gives 0.44. That supports a large change's direction, and not its size. The other quantities are unchecked. No measured shift was compared for Be. No measured shift was compared for Tb.", "limits": "There is no silicon channel, gate metal or fixed charge, and the layer was put at the interface by hand. The potentials have no explicit long-range electrostatics. PET-MAD's energies favour large dipoles more than r²SCAN's do, so it probably exaggerates differences between layers. The slab's free faces can set its gap. The melt's height is fixed by an assumed volume for each oxide, which the added thickness mostly repeats.", "note": "This is one small glass. Its step scatters from glass to glass by 0.6 to 1.2 V, depending on the layer, so only the mean of many is a prediction. A state's shares are as our DFT code divides it among the atoms, and another division would give other shares.", "caution": "Some of these results are doubtful; see the notes after them.", "zero_of_the_shifts": "The blank only adds HfO₂ to HfO₂, which should shift nothing, yet its vacuum step lies 0.26 ± 0.05 V from that of the stack with no layer, for an unknown cause. So the zero of these shifts is unsure by about that much, and those from the blank were mostly more negative than the measured ones. This layer's mean shift is negative from the blank and positive from the stack with no layer, so the calculation doesn't show which way it moves a threshold.", "threshold_shift_of_all_cells_V": {"mean": -0.131, "standard_error": 0.073, "cells": 128, "mean_from_the_stack_with_no_layer": 0.133}, "r2SCAN": {"vacuum_step_hafnia_less_silica_eV": -0.97, "slab_gap_eV": 4.134, "highest_filled_state_shares": {"O": 0.96, "Si": 0.0, "Hf": 0.04, "Be": 0.0, "Tb": 0.0}, "lowest_empty_state_shares": {"O": 0.44, "Si": 0.02, "Hf": 0.08, "Be": 0.02, "Tb": 0.44}, "threshold_shift_V": -0.69, "largest_force_left_eV_per_angstrom": 0.08, "dopants": {"Be": {"effective_coordination_number": 3.07, "oxygen_bond_angstrom": 1.554, "share_of_its_oxygens_on_Si": 0.41, "share_of_its_oxygens_on_Hf": 0.65}, "Tb": {"effective_coordination_number": 4.64, "oxygen_bond_angstrom": 2.266, "share_of_its_oxygens_on_Si": 0.11, "share_of_its_oxygens_on_Hf": 0.78}}, "Si_O_Si_bridges": 44, "oxygens_on_one_Si": 8, "O_O_bonds": 0}, "structure_from_the_learned_potentials": {"cell_angstrom": [10.5, 10.5, 28.0], "elements": "O O O O O O Si O O O O Si O Si O O O O O O Si Si O O O Si O O Si Si O O Si O O O Si Si O O O Si O Si O Si O O O O O Si Si Si O O Si Si O Si O Si O Si O O O Si O O O Si O Hf Hf O O Hf O Hf Hf O O Hf O O Hf O O O O O Hf Hf Hf O O O O O O Hf O Hf O O O Hf O Hf O Hf Hf Hf O O Hf O O O O O O Hf O O O O O O O O Hf O O O Hf Hf O O Hf Hf O O O O O Be O O O Be Be O Be O O Be Be Tb Tb", "tags": "01110010100100101010101110010100001011001011010001100111001001001101110112221122112222222111111122212222122211122111112121111222112112212122211111111111111111111", "positions_angstrom": [[5.513, 0.102, 5.5], [9.612, 0.626, 9.759], [10.488, 6.36, 12.115], [3.763, 6.129, 12.365], [1.048, 9.253, 6.264], [4.401, 6.578, 8.389], [4.329, 3.352, 9.549], [0.268, 1.223, 5.459], [8.182, 0.013, 12.033], [9.171, 1.807, 7.445], [7.974, 6.078, 5.331], [3.91, 10.188, 13.222], [6.774, 4.021, 6.31], [9.333, 6.546, 8.073], [6.336, 1.895, 12.182], [2.059, 8.61, 8.578], [9.826, 8.768, 10.934], [5.366, 3.629, 8.391], [9.385, 6.525, 9.678], [2.837, 3.448, 8.951], [5.144, 7.664, 9.317], [8.251, 4.642, 6.11], [4.544, 4.529, 10.592], [8.185, 7.037, 12.058], [4.78, 0.339, 14.403], [6.03, 10.327, 8.514], [4.247, 4.987, 6.346], [6.442, 0.283, 9.981], [10.263, 1.562, 8.598], [2.49, 8.652, 10.119], [8.074, 7.434, 7.518], [4.642, 2.486, 6.092], [9.298, 1.867, 5.825], [9.106, 3.44, 5.388], [0.162, 0.482, 12.158], [2.879, 0.58, 5.999], [5.527, 1.019, 11.091], [1.678, 6.171, 11.973], [4.71, 0.629, 7.974], [7.489, 8.835, 5.404], [2.567, 0.576, 13.11], [4.408, 0.924, 6.384], [1.879, 7.446, 10.98], [1.69, 0.748, 11.759], [7.22, 0.104, 7.461], [4.672, 4.782, 12.154], [5.75, 8.758, 8.277], [9.016, 5.047, 7.499], [2.831, 7.26, 6.443], [1.894, 2.221, 11.168], [2.129, 10.103, 10.701], [1.318, 0.357, 6.38], [1.547, 7.996, 7.17], [1.627, 3.417, 10.106], [1.781, 6.553, 13.618], [1.687, 4.769, 11.062], [7.268, 7.373, 6.085], [4.265, 6.544, 6.767], [6.228, 7.043, 10.345], [5.257, 3.793, 6.778], [1.049, 0.831, 7.917], [6.625, 6.758, 11.89], [5.643, 7.14, 6.124], [7.098, 10.354, 5.849], [7.42, 1.47, 14.279], [4.084, 8.441, 10.24], [0.276, 7.023, 7.453], [9.51, 10.35, 11.193], [5.9, 7.594, 13.06], [0.277, 2.983, 9.295], [8.124, 0.929, 5.187], [9.512, 7.199, 11.135], [3.504, 8.612, 13.39], [0.433, 1.918, 22.382], [0.434, 7.173, 22.38], [5.686, 3.071, 22.804], [4.252, 10.174, 17.004], [5.548, 2.525, 14.233], [9.188, 8.323, 22.805], [9.185, 9.758, 21.276], [0.557, 0.939, 18.67], [9.858, 2.348, 15.778], [2.179, 8.321, 22.806], [7.433, 7.174, 22.385], [7.433, 0.669, 20.796], [3.933, 0.669, 20.794], [2.184, 4.507, 21.284], [5.684, 8.322, 22.813], [9.184, 5.88, 22.754], [8.997, 5.314, 15.36], [7.485, 2.35, 16.951], [5.967, 4.16, 15.19], [5.765, 8.71, 17.351], [3.836, 5.976, 18.723], [7.474, 1.082, 18.718], [2.269, 7.096, 18.455], [7.437, 3.395, 20.989], [3.934, 5.92, 20.798], [0.437, 5.912, 20.801], [0.204, 10.316, 17.026], [0.435, 3.386, 20.991], [3.933, 7.171, 22.385], [5.681, 0.631, 22.75], [2.183, 9.756, 21.275], [7.487, 10.223, 17.167], [0.434, 8.636, 20.982], [2.186, 5.878, 22.755], [5.685, 4.511, 21.279], [3.756, 4.44, 17.367], [3.876, 0.76, 18.71], [9.22, 7.332, 19.051], [5.683, 9.759, 21.281], [9.188, 4.509, 21.282], [7.471, 6.19, 18.753], [5.723, 4.735, 19.165], [7.213, 4.968, 17.167], [0.51, 6.114, 18.589], [5.681, 10.023, 19.155], [2.182, 3.068, 22.812], [2.231, 2.124, 18.226], [3.934, 3.394, 20.994], [0.668, 4.463, 17.307], [6.258, 5.221, 12.366], [5.631, 3.587, 17.321], [5.521, 7.258, 18.696], [9.183, 0.628, 22.749], [3.935, 8.642, 20.996], [0.433, 0.662, 20.797], [9.097, 4.805, 18.956], [9.173, 10.059, 19.17], [7.433, 5.921, 20.801], [4.698, 2.125, 16.044], [9.218, 8.736, 17.58], [9.184, 3.07, 22.809], [5.682, 5.88, 22.753], [1.229, 8.748, 14.805], [7.434, 1.925, 22.378], [9.209, 3.874, 16.919], [7.433, 8.643, 20.994], [2.182, 0.626, 22.747], [3.933, 1.921, 22.38], [8.593, 0.899, 15.746], [5.567, 2.041, 18.674], [2.199, 10.183, 19.188], [0.009, 7.303, 16.895], [2.164, 4.683, 19.253], [4.289, 3.528, 13.064], [4.4, 7.418, 12.983], [9.276, 9.421, 15.321], [7.566, 7.611, 17.078], [9.354, 2.046, 18.569], [2.216, 8.02, 14.015], [4.44, 0.64, 15.87], [4.784, 10.339, 11.89], [0.328, 9.606, 15.612], [4.497, 1.954, 10.317], [5.212, 7.518, 15.916], [2.171, 3.77, 17.919], [7.511, 1.077, 12.794], [10.357, 6.881, 14.766], [6.794, 6.165, 15.284]]}, "structure_after_r2SCAN": {"cell_angstrom": [10.5, 10.5, 28.0], "elements": "O O O O O O Si O O O O Si O Si O O O O O O Si Si O O O Si O O Si Si O O Si O O O Si Si O O O Si O Si O Si O O O O O Si Si Si O O Si Si O Si O Si O Si O O O Si O O O Si O Hf Hf O O Hf O Hf Hf O O Hf O O Hf O O O O O Hf Hf Hf O O O O O O Hf O Hf O O O Hf O Hf O Hf Hf Hf O O Hf O O O O O O Hf O O O O O O O O Hf O O O Hf Hf O O Hf Hf O O O O O Be O O O Be Be O Be O O Be Be Tb Tb", "tags": "01110010100100101010101110010100001011001011010001100111001001001101110112221122112222222111111122212222122211122111112121111222112112212122211111111111111111111", "positions_angstrom": [[5.513, 0.102, 5.5], [9.616, 0.626, 9.756], [10.472, 6.365, 12.095], [3.735, 6.132, 12.367], [1.048, 9.253, 6.264], [4.401, 6.578, 8.389], [4.329, 3.354, 9.555], [0.268, 1.223, 5.459], [8.191, 0.05, 12.04], [9.171, 1.807, 7.445], [7.974, 6.078, 5.331], [3.909, 10.204, 13.235], [6.774, 4.021, 6.31], [9.333, 6.546, 8.073], [6.335, 1.899, 12.194], [2.059, 8.61, 8.578], [9.805, 8.778, 10.933], [5.366, 3.629, 8.391], [9.365, 6.535, 9.677], [2.837, 3.448, 8.951], [5.144, 7.665, 9.316], [8.251, 4.642, 6.11], [4.548, 4.528, 10.602], [8.169, 7.053, 12.066], [4.757, 0.342, 14.435], [6.03, 10.327, 8.514], [4.247, 4.987, 6.346], [6.438, 0.281, 9.984], [10.263, 1.562, 8.598], [2.494, 8.665, 10.118], [8.074, 7.434, 7.518], [4.642, 2.486, 6.092], [9.298, 1.867, 5.825], [9.106, 3.44, 5.388], [0.178, 0.48, 12.151], [2.879, 0.58, 5.999], [5.532, 1.022, 11.1], [1.663, 6.191, 11.973], [4.71, 0.629, 7.974], [7.489, 8.835, 5.404], [2.577, 0.602, 13.098], [4.408, 0.924, 6.384], [1.868, 7.47, 10.982], [1.702, 0.763, 11.748], [7.22, 0.104, 7.461], [4.658, 4.789, 12.167], [5.75, 8.758, 8.277], [9.016, 5.047, 7.499], [2.831, 7.26, 6.443], [1.888, 2.239, 11.165], [2.145, 10.124, 10.685], [1.318, 0.357, 6.38], [1.547, 7.996, 7.17], [1.62, 3.431, 10.101], [1.745, 6.596, 13.62], [1.669, 4.79, 11.048], [7.268, 7.373, 6.085], [4.265, 6.544, 6.767], [6.23, 7.031, 10.33], [5.257, 3.793, 6.778], [1.049, 0.831, 7.917], [6.608, 6.779, 11.887], [5.643, 7.14, 6.124], [7.098, 10.354, 5.849], [7.408, 1.455, 14.313], [4.087, 8.442, 10.243], [0.276, 7.023, 7.453], [9.511, 10.363, 11.197], [5.861, 7.637, 13.019], [0.274, 2.986, 9.287], [8.124, 0.929, 5.187], [9.49, 7.211, 11.135], [3.48, 8.632, 13.389], [0.386, 1.953, 22.422], [0.387, 7.208, 22.42], [5.639, 3.106, 22.844], [4.221, 10.209, 17.035], [5.538, 2.527, 14.263], [9.14, 8.358, 22.845], [9.137, 9.793, 21.316], [0.512, 0.963, 18.715], [9.809, 2.378, 15.804], [2.131, 8.356, 22.846], [7.386, 7.21, 22.425], [7.386, 0.704, 20.836], [3.886, 0.704, 20.834], [2.136, 4.542, 21.324], [5.637, 8.357, 22.853], [9.137, 5.916, 22.794], [8.979, 5.354, 15.419], [7.445, 2.358, 16.984], [5.97, 4.157, 15.204], [5.723, 8.729, 17.371], [3.787, 5.991, 18.762], [7.417, 1.089, 18.753], [2.222, 7.123, 18.529], [7.39, 3.43, 21.029], [3.886, 5.955, 20.838], [0.39, 5.947, 20.841], [0.14, 10.35, 17.055], [0.388, 3.421, 21.031], [3.886, 7.206, 22.425], [5.634, 0.666, 22.79], [2.135, 9.791, 21.315], [7.456, 10.23, 17.198], [0.386, 8.671, 21.022], [2.139, 5.914, 22.795], [5.638, 4.546, 21.319], [3.709, 4.453, 17.4], [3.828, 0.779, 18.746], [9.182, 7.347, 19.096], [5.636, 9.794, 21.321], [9.14, 4.544, 21.322], [7.421, 6.206, 18.79], [5.68, 4.758, 19.197], [7.161, 4.988, 17.198], [0.477, 6.134, 18.632], [5.639, 10.044, 19.189], [2.134, 3.103, 22.852], [2.178, 2.148, 18.261], [3.887, 3.429, 21.034], [0.624, 4.47, 17.352], [6.238, 5.248, 12.384], [5.582, 3.603, 17.352], [5.456, 7.275, 18.707], [9.135, 0.663, 22.789], [3.887, 8.678, 21.036], [0.386, 0.697, 20.837], [9.042, 4.824, 18.986], [9.129, 10.076, 19.208], [7.385, 5.956, 20.841], [4.663, 2.146, 16.06], [9.179, 8.74, 17.629], [9.137, 3.105, 22.849], [5.635, 5.915, 22.793], [1.264, 8.783, 14.89], [7.387, 1.96, 22.418], [9.163, 3.897, 16.959], [7.386, 8.678, 21.034], [2.135, 0.661, 22.787], [3.885, 1.956, 22.42], [8.578, 0.908, 15.798], [5.516, 2.062, 18.703], [2.15, 10.215, 19.221], [-0.015, 7.315, 16.937], [2.116, 4.698, 19.288], [4.29, 3.539, 13.085], [4.364, 7.444, 12.95], [9.266, 9.374, 15.351], [7.525, 7.626, 17.133], [9.303, 2.057, 18.59], [2.209, 8.043, 14.055], [4.406, 0.664, 15.896], [4.79, 10.345, 11.907], [0.307, 9.607, 15.674], [4.501, 1.955, 10.322], [5.19, 7.56, 15.915], [2.113, 3.787, 17.953], [7.495, 1.081, 12.826], [10.313, 6.959, 14.786], [6.777, 6.181, 15.304]]}, "notes_on_the_results": {"known_limit": "Where our DFT code holds a lanthanide's 4f shell in the core, it uses pslibrary's PAW files with an added f projector. That projector was set by agreement with VASP, so a repeat in VASP isn't wholly independent. "}, "run_times": ["melt and quench of 2 cells with the learned potential PET-MAD, 64 runs (161 atoms): 2,638 to 6,477 s each on 4 vCPUs (AMD EPYC, Intel Xeon).", "r²SCAN relaxation in our DFT code, 128 runs (161 atoms): 132 to 972 s each on 16 vCPUs (AMD EPYC, Intel Xeon).", "HSE06 single point in our DFT code, 4 runs (161 atoms): 801 to 875 s each on 16 vCPUs (AMD EPYC, Intel Xeon)."]}